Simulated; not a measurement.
{"formula": "KCr2TiO8", "space_group": "C2/m", "property": "magnetic ground state among collinear orders", "method": {"name": "r²SCAN+U (U = 1 eV on Cr and 1.4 eV on Ti)", "program": "dft", "known_error": "On oxides and halides with a U in our tests, it told rightly whether a magnet has a net moment or is an antiferromagnet in 158 of 184, missed measured ordered moments by 0.3 μB on average, and gave an order to 10 of 11 that really have none. Its competing phases and elements may have used any of our builds. Put on one zero, their energies agreed within 0.13 meV per atom in nine of ten, but about one magnetic run in fifty ended in another state."}, "notes": ["The moments are spins alone, and a site's is that within a sphere whose radius is about 0.4 of its atom's shortest bond.", "A label such as O1 counts that element's sites, in the structure's order.", "The polarisation is averaged over about 0.1 eV."], "caution": "Some of these results are doubtful; see the notes after them.", "values": {"magnetic_order": "ferromagnetic", "kind_of_order_is_decided_in_this_method": false, "net_moment_μB_per_formula_unit": 1.0, "magnetisation_T": 0.063, "site_moments_μB": {"Cr": 0.4, "Ti": 0.19, "O1": -0.06, "O2": -0.04, "O3": -0.03}, "spin_polarisation_at_fermi_level_percent": 100, "whole_band_gap_of_the_insulating_spin_eV": 2.7, "list_of_orders": [{"order": "parallel spins", "energy_meV_per_magnetic_atom": 0}, {"order": "spins opposed in none of the Cr–Cr pairs at 4.17 Å, none at 4.64 Å and all at 4.80 Å", "energy_meV_per_magnetic_atom": 0.7}, {"order": "spins opposed in all of the Cr–Cr pairs at 4.17 Å, half at 4.64 Å and none at 4.80 Å (0.1 μB on Ti)", "energy_meV_per_magnetic_atom": 33}, {"order": "spins opposed in all of the Cr–Cr pairs at 4.17 Å, half at 4.64 Å and all at 4.80 Å (0.1 μB on Ti)", "energy_meV_per_magnetic_atom": 33}]}, "structure": {"cell": {"a": 8.821, "b": 5.503, "c": 7.646, "beta": 94.23}, "sites": [["K", "2a", 0, 0, 0], ["Cr", "4i", 0.367, 0, 0.7143], ["Ti", "2c", 0, 0, 0.5], ["O", "4i", 0.2151, 0, 0.5714], ["O", "4i", 0.318, 0, 0.9112], ["O", "8j", 0.0315, 0.2472, 0.3214]], "relaxed_in": "r²SCAN+U (U = 1 eV on Cr and 1.4 eV on Ti)", "starting_structure": "a calculated one from the Alexandria database"}, "ground_state": {"method": "r²SCAN+U", "program": "dft", "energy_above_hull_meV_per_atom": 61}, "notes_on_the_results": {"notes": ["By their coarse meshes of k-points, the list's energies can be several meV off.", "The magnetic order is undecided, since the lowest states are too close to rank with confidence. One of them has opposed spins and no net moment, and the values are for another. The pairs that O bridges at over 140° are Cr–O–Ti at 3.45 Å (142°) and 3.52 Å (155°).", "This is the lowest state found from 20 collinear starts. The list's distances and energies, per Cr, are from rougher runs with fewer k-points, on the structure relaxed from parallel spins. With the full k-points, and relaxed only where that promised a gain, the best other state lies 0.6 meV per Cr higher. The list leaves out further states, from +47 up.", "The electrons with a U may settle in several states, and this is the lowest that a search found in this cell.", "The ground state's Fermi level lies about 0.5 eV above a gap of about 1.7 eV, with 1 electron between them for every 12 atoms. It is a half-metal, with its gap in the minority spin.", "The crystal comes out as a metal with its U, which suits insulators: a U favours moments, and an order of charges or orbitals that would open a gap can be missed."]}}